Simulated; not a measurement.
{"formula": "Zr5Te4", "space_group": "I4/m", "property": "surface energy and work function", "of": {"face": "(1 0 0)", "termination": "Te, with Zr at 0.96 Å beneath it as cut"}, "method": {"name": "r²SCAN on a slab", "program": "dft", "known_error": "In our r²SCAN tests, work functions were 0.2 eV too low on average and up to 0.7 (37 faces of 16 crystals), and five elements' mean surface energies within 21% of measurement; compounds' are untested."}, "notes": ["The surface stress is rough: in our test on one face of a metal, it went from 0.8 to 1.9 N/m with the mesh and the thickness.", "The cut isn't flat, but goes round some atoms.", "The cut breaks 9.5 Zr–Te (2.95 Å) and 9.5 Zr–Zr (3.48 Å) bonds per nm², for the two new faces together.", "The slab is bare and stoichiometric. A learned potential (PET-OMat) chose its cut and starting positions, from which r²SCAN relaxed it. A reconstruction may have been missed, and no other thickness was tried.", "The values leave out spin–orbit coupling."], "values": {"surface_energy_J_per_m2": 0.73, "work_function_eV": 3.46, "tensile_surface_stress_averaged_over_directions_N_per_m": -0.2, "outer_atoms_move_out_from_slab_middle_A": {"Te": 0.02}}, "structure": {"cell": {"a": 10.86, "c": 3.882}, "sites": [["Zr", "2a", 0, 0, 0], ["Zr", "8h", 0.3092, 0.3691, 0], ["Te", "8h", 0.0529, 0.2795, 0]], "relaxed_in": "r²SCAN", "starting_structure": "a measured one from the Crystallography Open Database", "slab": {"atoms": 27, "thickness_A": 16.3, "surface_cell": {"a": 3.88, "b": 10.86, "gamma": 90.0}}}, "ground_state": {"method": "r²SCAN", "program": "dft", "energy_above_hull_meV_per_atom": 0, "magnetic_order": "none"}, "run_times": {"this_property": ["The learned potential PET-OMat, first guess at the structure, which DFT may not use (9 atoms): 10 s on 4 vCPUs (AMD EPYC).", "The learned potential PET-OMat, screening and relaxations of candidate slabs, 3 runs (at most 112 atoms): from 35 s (1 face) to 2.0 min (14 faces) on 16 vCPUs, summing to 3.2 min.", "r²SCAN relaxation in a fixed cell, 3 runs (cell with vacuum): from 99 s (18 atoms, 50 k-points, 4 steps) to 7.0 min (27 atoms, 40 k-points, 4 steps) on 16 vCPUs (AMD EPYC), summing to 13 min.", "r²SCAN single point, 6 runs: from 22 s (9 atoms, 882 k-points) to 94 s (27 atoms, 56 k-points, cell with vacuum) on 16 vCPUs (AMD EPYC), summing to 4.3 min.", "Together these used 5.5 vCPU-hours.", "These runs were for 3 cuts of its faces together."]}}